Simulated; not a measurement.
{"formula": "BaAl2O4", "space_group": "P6_3", "property": "shifts of the vibrations at Γ with pressure", "method": {"name": "harmonic modes at Γ, from force constants by perturbation theory in r²SCAN, in cells with 2% less and more volume, with the shape and atoms relaxed", "program": "The DFT code, with our own scripts for the modes and their slopes", "known_error": "In our tests on 14 insulators without moments, half of 62 measured slopes, all under 10 cm⁻¹ per GPa, were met within 0.4, and nine in ten within 1.1."}, "notes": ["A Grüneisen parameter is −d ln ν/d ln V, and a slope is that times the frequency over the bulk modulus, both at zero pressure and 0 K.", "Under 50 cm⁻¹ neither a Grüneisen parameter nor a slope counts as a value, since a small error in the forces can change them much.", "In our tests, two codes' Grüneisen parameters differed by up to 0.15 for lines above 170 cm⁻¹, and mostly by up to 0.4 for those from 90 to 150, and none under 90 was compared. For a line near 90 cm⁻¹ that pressure softens fast, they were −5.9 and −4.4.", "Polar modes are taken at their transverse frequencies.", "The remaining notes are on the crystal's structure and ground state.", "The gap in r²SCAN is typically 20 to 30% too narrow, by our tests."], "values": {"highest_mode_slope_cm-1_per_GPa": 5.8, "highest_mode_gruneisen_parameter": 0.58, "least_gruneisen_parameter_of_modes_from_50_cm-1": -0.06, "modes": [{"frequency_cm-1": 44, "symmetry": "E2", "allowed_in": "Raman", "gruneisen_parameter": null, "slope_cm-1_per_GPa": null, "kinetic_energy_and_motion": "O 67%, Ba 24%"}, {"frequency_cm-1": 57, "symmetry": "E1", "allowed_in": "Raman and infrared", "gruneisen_parameter": 1.2, "slope_cm-1_per_GPa": 0.8, "kinetic_energy_and_motion": "O 49%, Ba 44%"}, {"frequency_cm-1": 62, "symmetry": "A", "allowed_in": "Raman and infrared", "gruneisen_parameter": 1.8, "slope_cm-1_per_GPa": 1.2, "kinetic_energy_and_motion": "Ba 69%, O 23%"}, {"frequency_cm-1": 66, "symmetry": "E2", "allowed_in": "Raman", "gruneisen_parameter": 2.6, "slope_cm-1_per_GPa": 1.9, "kinetic_energy_and_motion": "Ba 65%, O 26%"}, {"frequency_cm-1": 70, "symmetry": "E2", "allowed_in": "Raman", "gruneisen_parameter": 3.8, "slope_cm-1_per_GPa": 2.9, "kinetic_energy_and_motion": "Ba 96%"}, {"frequency_cm-1": 72, "symmetry": "B", "allowed_in": "neither Raman nor infrared", "gruneisen_parameter": 2.6, "slope_cm-1_per_GPa": 2.0, "kinetic_energy_and_motion": "Ba 83%"}, {"frequency_cm-1": 75, "symmetry": "A", "allowed_in": "Raman and infrared", "gruneisen_parameter": 2.8, "slope_cm-1_per_GPa": 2.3, "kinetic_energy_and_motion": "Ba 84%"}, {"frequency_cm-1": 81, "symmetry": "A", "allowed_in": "Raman and infrared", "gruneisen_parameter": 3.7, "slope_cm-1_per_GPa": 3.3, "kinetic_energy_and_motion": "Ba 97%"}, {"frequency_cm-1": 81, "symmetry": "E1", "allowed_in": "Raman and infrared", "gruneisen_parameter": 1.3, "slope_cm-1_per_GPa": 1.2, "kinetic_energy_and_motion": "Ba 63%, O 29%"}, {"frequency_cm-1": 85, "symmetry": "E2", "allowed_in": "Raman", "gruneisen_parameter": 3.9, "slope_cm-1_per_GPa": 3.6, "kinetic_energy_and_motion": "Ba 82%"}, {"frequency_cm-1": 86, "symmetry": "E1", "allowed_in": "Raman and infrared", "gruneisen_parameter": 2.5, "slope_cm-1_per_GPa": 2.3, "kinetic_energy_and_motion": "Ba 71%, O 26%"}, {"frequency_cm-1": 90, "symmetry": "E2", "allowed_in": "Raman", "gruneisen_parameter": 1.8, "slope_cm-1_per_GPa": 1.8, "kinetic_energy_and_motion": "Ba 57%, O 32%"}, {"frequency_cm-1": 92, "symmetry": "B", "allowed_in": "neither Raman nor infrared", "gruneisen_parameter": 2.2, "slope_cm-1_per_GPa": 2.1, "kinetic_energy_and_motion": "Ba 80%"}, {"frequency_cm-1": 99, "symmetry": "B", "allowed_in": "neither Raman nor infrared", "gruneisen_parameter": 1.4, "slope_cm-1_per_GPa": 1.5, "kinetic_energy_and_motion": "Ba 86%"}, {"frequency_cm-1": 100, "symmetry": "E1", "allowed_in": "Raman and infrared", "gruneisen_parameter": 1.9, "slope_cm-1_per_GPa": 2.1, "kinetic_energy_and_motion": "Ba 66%, O 28%"}, {"frequency_cm-1": 101, "symmetry": "E2", "allowed_in": "Raman", "gruneisen_parameter": 2.2, "slope_cm-1_per_GPa": 2.4, "kinetic_energy_and_motion": "Ba 61%, O 31%"}, {"frequency_cm-1": 113, "symmetry": "A", "allowed_in": "Raman and infrared", "gruneisen_parameter": 4.1, "slope_cm-1_per_GPa": 5.1, "kinetic_energy_and_motion": "Ba 43%, O 38%, Al 18%"}, {"frequency_cm-1": 118, "symmetry": "E1", "allowed_in": "Raman and infrared", "gruneisen_parameter": 1.9, "slope_cm-1_per_GPa": 2.4, "kinetic_energy_and_motion": "Ba 49%, O 41%"}, {"frequency_cm-1": 119, "symmetry": "A", "allowed_in": "Raman and infrared", "gruneisen_parameter": 2.8, "slope_cm-1_per_GPa": 3.6, "kinetic_energy_and_motion": "O 47%, Ba 42%"}, {"frequency_cm-1": 120, "symmetry": "B", "allowed_in": "neither Raman nor infrared", "gruneisen_parameter": 1.7, "slope_cm-1_per_GPa": 2.2, "kinetic_energy_and_motion": "O 54%, Ba 32%"}, {"frequency_cm-1": 129, "symmetry": "B", "allowed_in": "neither Raman nor infrared", "gruneisen_parameter": 1.8, "slope_cm-1_per_GPa": 2.5, "kinetic_energy_and_motion": "Ba 81%, O 16%"}, {"frequency_cm-1": 134, "symmetry": "E1", "allowed_in": "Raman and infrared", "gruneisen_parameter": 2.0, "slope_cm-1_per_GPa": 2.9, "kinetic_energy_and_motion": "O 62%, Al 23%, Ba 15%"}, {"frequency_cm-1": 145, "symmetry": "B", "allowed_in": "neither Raman nor infrared", "gruneisen_parameter": 2.0, "slope_cm-1_per_GPa": 3.1, "kinetic_energy_and_motion": "O 57%, Al 25%, Ba 18%"}, {"frequency_cm-1": 147, "symmetry": "A", "allowed_in": "Raman and infrared", "gruneisen_parameter": 1.1, "slope_cm-1_per_GPa": 1.7, "kinetic_energy_and_motion": "O 70%, Al 26%"}, {"frequency_cm-1": 148, "symmetry": "E2", "allowed_in": "Raman", "gruneisen_parameter": 1.3, "slope_cm-1_per_GPa": 2.1, "kinetic_energy_and_motion": "O 65%, Al 28%"}, {"frequency_cm-1": 160, "symmetry": "E1", "allowed_in": "Raman and infrared", "gruneisen_parameter": 2.4, "slope_cm-1_per_GPa": 4.1, "kinetic_energy_and_motion": "O 49%, Al 27%, Ba 25%"}, {"frequency_cm-1": 174, "symmetry": "B", "allowed_in": "neither Raman nor infrared", "gruneisen_parameter": 0.98, "slope_cm-1_per_GPa": 1.8, "kinetic_energy_and_motion": "O 70%, Al 25%"}, {"frequency_cm-1": 191, "symmetry": "A", "allowed_in": "Raman and infrared", "gruneisen_parameter": 0.38, "slope_cm-1_per_GPa": 0.8, "kinetic_energy_and_motion": "O 73%, Al 26%"}, {"frequency_cm-1": 198, "symmetry": "E2", "allowed_in": "Raman", "gruneisen_parameter": 1.12, "slope_cm-1_per_GPa": 2.4, "kinetic_energy_and_motion": "O 75%, Al 23%"}, {"frequency_cm-1": 205, "symmetry": "E2", "allowed_in": "Raman", "gruneisen_parameter": 0.72, "slope_cm-1_per_GPa": 1.6, "kinetic_energy_and_motion": "O 77%, Al 22%"}, {"frequency_cm-1": 208, "symmetry": "E1", "allowed_in": "Raman and infrared", "gruneisen_parameter": 1.19, "slope_cm-1_per_GPa": 2.7, "kinetic_energy_and_motion": "O 75%, Al 23%"}, {"frequency_cm-1": 213, "symmetry": "A", "allowed_in": "Raman and infrared", "gruneisen_parameter": 1.74, "slope_cm-1_per_GPa": 4.0, "kinetic_energy_and_motion": "O 79%, Al 16%"}, {"frequency_cm-1": 227, "symmetry": "B", "allowed_in": "neither Raman nor infrared", "gruneisen_parameter": 0.48, "slope_cm-1_per_GPa": 1.2, "kinetic_energy_and_motion": "O 73%, Al 26%"}, {"frequency_cm-1": 232, "symmetry": "E1", "allowed_in": "Raman and infrared", "gruneisen_parameter": 1.03, "slope_cm-1_per_GPa": 2.6, "kinetic_energy_and_motion": "O 79%, Al 20%"}, {"frequency_cm-1": 243, "symmetry": "E2", "allowed_in": "Raman", "gruneisen_parameter": 1.0, "slope_cm-1_per_GPa": 2.6, "kinetic_energy_and_motion": "O 74%, Al 25%"}, {"frequency_cm-1": 243, "symmetry": "B", "allowed_in": "neither Raman nor infrared", "gruneisen_parameter": 0.49, "slope_cm-1_per_GPa": 1.3, "kinetic_energy_and_motion": "O 75%, Al 21%"}, {"frequency_cm-1": 249, "symmetry": "A", "allowed_in": "Raman and infrared", "gruneisen_parameter": 0.61, "slope_cm-1_per_GPa": 1.6, "kinetic_energy_and_motion": "O 71%, Al 29%"}, {"frequency_cm-1": 255, "symmetry": "E1", "allowed_in": "Raman and infrared", "gruneisen_parameter": 0.41, "slope_cm-1_per_GPa": 1.1, "kinetic_energy_and_motion": "O 73%, Al 24%"}, {"frequency_cm-1": 262, "symmetry": "E2", "allowed_in": "Raman", "gruneisen_parameter": 0.58, "slope_cm-1_per_GPa": 1.7, "kinetic_energy_and_motion": "O 71%, Al 28%"}, {"frequency_cm-1": 267, "symmetry": "E2", "allowed_in": "Raman", "gruneisen_parameter": 0.22, "slope_cm-1_per_GPa": 0.7, "kinetic_energy_and_motion": "O 67%, Al 33%"}, {"frequency_cm-1": 268, "symmetry": "B", "allowed_in": "neither Raman nor infrared", "gruneisen_parameter": 0.34, "slope_cm-1_per_GPa": 1.0, "kinetic_energy_and_motion": "O 66%, Al 34%"}, {"frequency_cm-1": 277, "symmetry": "E1", "allowed_in": "Raman and infrared", "gruneisen_parameter": 0.8, "slope_cm-1_per_GPa": 2.4, "kinetic_energy_and_motion": "O 72%, Al 26%"}, {"frequency_cm-1": 277, "symmetry": "A", "allowed_in": "Raman and infrared", "gruneisen_parameter": -0.06, "slope_cm-1_per_GPa": -0.2, "kinetic_energy_and_motion": "Al 56%, O 43%"}, {"frequency_cm-1": 288, "symmetry": "E2", "allowed_in": "Raman", "gruneisen_parameter": 0.26, "slope_cm-1_per_GPa": 0.8, "kinetic_energy_and_motion": "O 62%, Al 37%"}, {"frequency_cm-1": 291, "symmetry": "B", "allowed_in": "neither Raman nor infrared", "gruneisen_parameter": 0.62, "slope_cm-1_per_GPa": 2.0, "kinetic_energy_and_motion": "O 62%, Al 36%"}, {"frequency_cm-1": 291, "symmetry": "E1", "allowed_in": "Raman and infrared", "gruneisen_parameter": 0.33, "slope_cm-1_per_GPa": 1.1, "kinetic_energy_and_motion": "O 63%, Al 36%"}, {"frequency_cm-1": 302, "symmetry": "B", "allowed_in": "neither Raman nor infrared", "gruneisen_parameter": 0.2, "slope_cm-1_per_GPa": 0.7, "kinetic_energy_and_motion": "Al 52%, O 47%"}, {"frequency_cm-1": 329, "symmetry": "A", "allowed_in": "Raman and infrared", "gruneisen_parameter": 0.63, "slope_cm-1_per_GPa": 2.2, "kinetic_energy_and_motion": "O 77%, Al 23%"}, {"frequency_cm-1": 330, "symmetry": "B", "allowed_in": "neither Raman nor infrared", "gruneisen_parameter": 1.24, "slope_cm-1_per_GPa": 4.5, "kinetic_energy_and_motion": "O 71%, Al 28%"}, {"frequency_cm-1": 338, "symmetry": "E2", "allowed_in": "Raman", "gruneisen_parameter": 0.79, "slope_cm-1_per_GPa": 2.9, "kinetic_energy_and_motion": "O 77%, Al 23%"}, {"frequency_cm-1": 358, "symmetry": "E1", "allowed_in": "Raman and infrared", "gruneisen_parameter": 0.65, "slope_cm-1_per_GPa": 2.5, "kinetic_energy_and_motion": "O 81%, Al 18%"}, {"frequency_cm-1": 362, "symmetry": "E1", "allowed_in": "Raman and infrared", "gruneisen_parameter": 0.61, "slope_cm-1_per_GPa": 2.4, "kinetic_energy_and_motion": "O 90%"}, {"frequency_cm-1": 367, "symmetry": "A", "allowed_in": "Raman and infrared", "gruneisen_parameter": 0.43, "slope_cm-1_per_GPa": 1.7, "kinetic_energy_and_motion": "O 77%, Al 23%"}, {"frequency_cm-1": 367, "symmetry": "E2", "allowed_in": "Raman", "gruneisen_parameter": 0.44, "slope_cm-1_per_GPa": 1.8, "kinetic_energy_and_motion": "O 77%, Al 22%"}, {"frequency_cm-1": 367, "symmetry": "B", "allowed_in": "neither Raman nor infrared", "gruneisen_parameter": 0.42, "slope_cm-1_per_GPa": 1.7, "kinetic_energy_and_motion": "O 80%, Al 19%"}, {"frequency_cm-1": 375, "symmetry": "E2", "allowed_in": "Raman", "gruneisen_parameter": 0.52, "slope_cm-1_per_GPa": 2.1, "kinetic_energy_and_motion": "O 74%, Al 25%"}, {"frequency_cm-1": 376, "symmetry": "A", "allowed_in": "Raman and infrared", "gruneisen_parameter": 0.96, "slope_cm-1_per_GPa": 3.9, "kinetic_energy_and_motion": "O 89%"}, {"frequency_cm-1": 388, "symmetry": "E2", "allowed_in": "Raman", "gruneisen_parameter": 0.62, "slope_cm-1_per_GPa": 2.6, "kinetic_energy_and_motion": "O 77%, Al 22%"}, {"frequency_cm-1": 392, "symmetry": "B", "allowed_in": "neither Raman nor infrared", "gruneisen_parameter": 0.24, "slope_cm-1_per_GPa": 1.0, "kinetic_energy_and_motion": "O 66%, Al 34%"}, {"frequency_cm-1": 398, "symmetry": "A", "allowed_in": "Raman and infrared", "gruneisen_parameter": 0.57, "slope_cm-1_per_GPa": 2.5, "kinetic_energy_and_motion": "O 72%, Al 28%"}, {"frequency_cm-1": 404, "symmetry": "E1", "allowed_in": "Raman and infrared", "gruneisen_parameter": 0.38, "slope_cm-1_per_GPa": 1.7, "kinetic_energy_and_motion": "O 71%, Al 29%"}, {"frequency_cm-1": 406, "symmetry": "A", "allowed_in": "Raman and infrared", "gruneisen_parameter": 0.2, "slope_cm-1_per_GPa": 0.9, "kinetic_energy_and_motion": "O 65%, Al 35%"}, {"frequency_cm-1": 412, "symmetry": "B", "allowed_in": "neither Raman nor infrared", "gruneisen_parameter": 0.73, "slope_cm-1_per_GPa": 3.3, "kinetic_energy_and_motion": "O 71%, Al 28%"}, {"frequency_cm-1": 414, "symmetry": "E1", "allowed_in": "Raman and infrared", "gruneisen_parameter": 0.39, "slope_cm-1_per_GPa": 1.8, "kinetic_energy_and_motion": "O 61%, Al 38%"}, {"frequency_cm-1": 420, "symmetry": "A", "allowed_in": "Raman and infrared", "gruneisen_parameter": 1.41, "slope_cm-1_per_GPa": 6.5, "kinetic_energy_and_motion": "O 84%, Al 16%"}, {"frequency_cm-1": 427, "symmetry": "E1", "allowed_in": "Raman and infrared", "gruneisen_parameter": 0.42, "slope_cm-1_per_GPa": 2.0, "kinetic_energy_and_motion": "O 60%, Al 40%"}, {"frequency_cm-1": 429, "symmetry": "E2", "allowed_in": "Raman", "gruneisen_parameter": 0.27, "slope_cm-1_per_GPa": 1.3, "kinetic_energy_and_motion": "O 62%, Al 38%"}, {"frequency_cm-1": 439, "symmetry": "B", "allowed_in": "neither Raman nor infrared", "gruneisen_parameter": 0.76, "slope_cm-1_per_GPa": 3.6, "kinetic_energy_and_motion": "O 70%, Al 30%"}, {"frequency_cm-1": 457, "symmetry": "E1", "allowed_in": "Raman and infrared", "gruneisen_parameter": 1.1, "slope_cm-1_per_GPa": 5.5, "kinetic_energy_and_motion": "O 66%, Al 34%"}, {"frequency_cm-1": 461, "symmetry": "B", "allowed_in": "neither Raman nor infrared", "gruneisen_parameter": 1.38, "slope_cm-1_per_GPa": 6.9, "kinetic_energy_and_motion": "O 79%, Al 21%"}, {"frequency_cm-1": 502, "symmetry": "A", "allowed_in": "Raman and infrared", "gruneisen_parameter": 0.8, "slope_cm-1_per_GPa": 4.3, "kinetic_energy_and_motion": "O 51%, Al 49%"}, {"frequency_cm-1": 512, "symmetry": "A", "allowed_in": "Raman and infrared", "gruneisen_parameter": 0.31, "slope_cm-1_per_GPa": 1.7, "kinetic_energy_and_motion": "Al 61%, O 39%"}, {"frequency_cm-1": 519, "symmetry": "E2", "allowed_in": "Raman", "gruneisen_parameter": 1.01, "slope_cm-1_per_GPa": 5.7, "kinetic_energy_and_motion": "O 58%, Al 42%"}, {"frequency_cm-1": 533, "symmetry": "E2", "allowed_in": "Raman", "gruneisen_parameter": 0.7, "slope_cm-1_per_GPa": 4.1, "kinetic_energy_and_motion": "Al 54%, O 45%"}, {"frequency_cm-1": 567, "symmetry": "B", "allowed_in": "neither Raman nor infrared", "gruneisen_parameter": 0.47, "slope_cm-1_per_GPa": 2.9, "kinetic_energy_and_motion": "Al 60%, O 40%"}, {"frequency_cm-1": 574, "symmetry": "A", "allowed_in": "Raman and infrared", "gruneisen_parameter": 0.71, "slope_cm-1_per_GPa": 4.4, "kinetic_energy_and_motion": "Al 85%; stretches Al–O"}, {"frequency_cm-1": 592, "symmetry": "B", "allowed_in": "neither Raman nor infrared", "gruneisen_parameter": 0.67, "slope_cm-1_per_GPa": 4.3, "kinetic_energy_and_motion": "Al 78%, O 22%"}, {"frequency_cm-1": 604, "symmetry": "E1", "allowed_in": "Raman and infrared", "gruneisen_parameter": 0.71, "slope_cm-1_per_GPa": 4.7, "kinetic_energy_and_motion": "Al 60%, O 40%"}, {"frequency_cm-1": 611, "symmetry": "E1", "allowed_in": "Raman and infrared", "gruneisen_parameter": 0.74, "slope_cm-1_per_GPa": 4.9, "kinetic_energy_and_motion": "Al 71%, O 29%; stretches Al–O"}, {"frequency_cm-1": 613, "symmetry": "B", "allowed_in": "neither Raman nor infrared", "gruneisen_parameter": 0.73, "slope_cm-1_per_GPa": 4.9, "kinetic_energy_and_motion": "Al 58%, O 42%; stretches Al–O"}, {"frequency_cm-1": 633, "symmetry": "A", "allowed_in": "Raman and infrared", "gruneisen_parameter": 0.7, "slope_cm-1_per_GPa": 4.8, "kinetic_energy_and_motion": "Al 73%, O 27%; stretches Al–O"}, {"frequency_cm-1": 634, "symmetry": "E1", "allowed_in": "Raman and infrared", "gruneisen_parameter": 0.83, "slope_cm-1_per_GPa": 5.7, "kinetic_energy_and_motion": "Al 70%, O 30%; stretches Al–O"}, {"frequency_cm-1": 635, "symmetry": "E2", "allowed_in": "Raman", "gruneisen_parameter": 0.73, "slope_cm-1_per_GPa": 5.1, "kinetic_energy_and_motion": "Al 75%, O 25%; stretches Al–O"}, {"frequency_cm-1": 647, "symmetry": "E2", "allowed_in": "Raman", "gruneisen_parameter": 0.85, "slope_cm-1_per_GPa": 6.0, "kinetic_energy_and_motion": "Al 72%, O 28%; stretches Al–O"}, {"frequency_cm-1": 666, "symmetry": "E1", "allowed_in": "Raman and infrared", "gruneisen_parameter": 0.82, "slope_cm-1_per_GPa": 5.9, "kinetic_energy_and_motion": "Al 73%, O 27%; stretches Al–O"}, {"frequency_cm-1": 680, "symmetry": "B", "allowed_in": "neither Raman nor infrared", "gruneisen_parameter": 0.9, "slope_cm-1_per_GPa": 6.7, "kinetic_energy_and_motion": "Al 64%, O 36%; stretches Al–O"}, {"frequency_cm-1": 698, "symmetry": "E2", "allowed_in": "Raman", "gruneisen_parameter": 0.81, "slope_cm-1_per_GPa": 6.2, "kinetic_energy_and_motion": "Al 60%, O 40%; stretches Al–O"}, {"frequency_cm-1": 703, "symmetry": "A", "allowed_in": "Raman and infrared", "gruneisen_parameter": 0.84, "slope_cm-1_per_GPa": 6.5, "kinetic_energy_and_motion": "Al 56%, O 44%; stretches Al–O"}, {"frequency_cm-1": 801, "symmetry": "A", "allowed_in": "Raman and infrared", "gruneisen_parameter": 0.52, "slope_cm-1_per_GPa": 4.5, "kinetic_energy_and_motion": "O 85%, Al 15%; stretches Al–O"}, {"frequency_cm-1": 814, "symmetry": "E2", "allowed_in": "Raman", "gruneisen_parameter": 0.56, "slope_cm-1_per_GPa": 5.0, "kinetic_energy_and_motion": "O 72%, Al 28%; stretches Al–O"}, {"frequency_cm-1": 814, "symmetry": "E1", "allowed_in": "Raman and infrared", "gruneisen_parameter": 0.56, "slope_cm-1_per_GPa": 4.9, "kinetic_energy_and_motion": "O 72%, Al 28%; stretches Al–O"}, {"frequency_cm-1": 822, "symmetry": "B", "allowed_in": "neither Raman nor infrared", "gruneisen_parameter": 0.57, "slope_cm-1_per_GPa": 5.1, "kinetic_energy_and_motion": "O 75%, Al 25%; stretches Al–O"}, {"frequency_cm-1": 822, "symmetry": "A", "allowed_in": "Raman and infrared", "gruneisen_parameter": 0.59, "slope_cm-1_per_GPa": 5.3, "kinetic_energy_and_motion": "O 74%, Al 26%; stretches Al–O"}, {"frequency_cm-1": 826, "symmetry": "B", "allowed_in": "neither Raman nor infrared", "gruneisen_parameter": 0.63, "slope_cm-1_per_GPa": 5.7, "kinetic_energy_and_motion": "O 73%, Al 27%; stretches Al–O"}, {"frequency_cm-1": 827, "symmetry": "E1", "allowed_in": "Raman and infrared", "gruneisen_parameter": 0.63, "slope_cm-1_per_GPa": 5.6, "kinetic_energy_and_motion": "O 73%, Al 27%; stretches Al–O"}, {"frequency_cm-1": 831, "symmetry": "E2", "allowed_in": "Raman", "gruneisen_parameter": 0.66, "slope_cm-1_per_GPa": 6.0, "kinetic_energy_and_motion": "O 72%, Al 28%; stretches Al–O"}, {"frequency_cm-1": 837, "symmetry": "A", "allowed_in": "Raman and infrared", "gruneisen_parameter": 0.77, "slope_cm-1_per_GPa": 7.0, "kinetic_energy_and_motion": "O 73%, Al 27%; stretches Al–O"}, {"frequency_cm-1": 851, "symmetry": "E1", "allowed_in": "Raman and infrared", "gruneisen_parameter": 0.82, "slope_cm-1_per_GPa": 7.6, "kinetic_energy_and_motion": "O 72%, Al 28%; stretches Al–O"}, {"frequency_cm-1": 856, "symmetry": "E2", "allowed_in": "Raman", "gruneisen_parameter": 0.85, "slope_cm-1_per_GPa": 7.9, "kinetic_energy_and_motion": "O 72%, Al 28%; stretches Al–O"}, {"frequency_cm-1": 863, "symmetry": "B", "allowed_in": "neither Raman nor infrared", "gruneisen_parameter": 0.57, "slope_cm-1_per_GPa": 5.3, "kinetic_energy_and_motion": "O 82%, Al 18%; stretches Al–O"}, {"frequency_cm-1": 878, "symmetry": "B", "allowed_in": "neither Raman nor infrared", "gruneisen_parameter": 0.56, "slope_cm-1_per_GPa": 5.4, "kinetic_energy_and_motion": "O 76%, Al 24%; stretches Al–O"}, {"frequency_cm-1": 879, "symmetry": "A", "allowed_in": "Raman and infrared", "gruneisen_parameter": 0.54, "slope_cm-1_per_GPa": 5.1, "kinetic_energy_and_motion": "O 84%, Al 16%; stretches Al–O"}, {"frequency_cm-1": 888, "symmetry": "E1", "allowed_in": "Raman and infrared", "gruneisen_parameter": 0.68, "slope_cm-1_per_GPa": 6.5, "kinetic_energy_and_motion": "O 75%, Al 25%; stretches Al–O"}, {"frequency_cm-1": 889, "symmetry": "E2", "allowed_in": "Raman", "gruneisen_parameter": 0.61, "slope_cm-1_per_GPa": 5.9, "kinetic_energy_and_motion": "O 74%, Al 26%; stretches Al–O"}, {"frequency_cm-1": 897, "symmetry": "A", "allowed_in": "Raman and infrared", "gruneisen_parameter": 0.62, "slope_cm-1_per_GPa": 6.1, "kinetic_energy_and_motion": "O 81%, Al 19%; stretches Al–O"}, {"frequency_cm-1": 908, "symmetry": "B", "allowed_in": "neither Raman nor infrared", "gruneisen_parameter": 0.54, "slope_cm-1_per_GPa": 5.4, "kinetic_energy_and_motion": "O 84%, Al 16%; stretches Al–O"}, {"frequency_cm-1": 909, "symmetry": "E1", "allowed_in": "Raman and infrared", "gruneisen_parameter": 0.62, "slope_cm-1_per_GPa": 6.1, "kinetic_energy_and_motion": "O 83%, Al 17%; stretches Al–O"}, {"frequency_cm-1": 919, "symmetry": "A", "allowed_in": "Raman and infrared", "gruneisen_parameter": 0.53, "slope_cm-1_per_GPa": 5.3, "kinetic_energy_and_motion": "O 81%, Al 19%; stretches Al–O"}, {"frequency_cm-1": 925, "symmetry": "E2", "allowed_in": "Raman", "gruneisen_parameter": 0.61, "slope_cm-1_per_GPa": 6.1, "kinetic_energy_and_motion": "O 81%, Al 19%; stretches Al–O"}, {"frequency_cm-1": 930, "symmetry": "B", "allowed_in": "neither Raman nor infrared", "gruneisen_parameter": 0.58, "slope_cm-1_per_GPa": 5.8, "kinetic_energy_and_motion": "O 80%, Al 20%; stretches Al–O"}], "bulk_modulus_GPa": 92, "percent_change_of_axes_for_1_percent_of_volume": {"a": 0.32, "c": 0.35}}, "structure": {"cell": {"a": 10.458, "c": 8.789}, "sites": [["Ba", "2a", 0, 0, 0], ["Ba", "6c", 0.0077, 0.5009, 0.0121], ["Al", "2b", "1/3", "2/3", 0.2018], ["Al", "2b", "1/3", "2/3", 0.8009], ["Al", "6c", 0.1539, 0.3281, 0.7048], ["Al", "6c", 0.1552, 0.3311, 0.3181], ["O", "2b", "1/3", "2/3", 1.0013], ["O", "6c", -0.0031, 0.8197, 0.7342], ["O", "6c", -0.0004, 0.3136, 0.8006], ["O", "6c", 0.1112, 0.3212, 0.5114], ["O", "6c", 0.1818, 0.6846, 0.7439], ["O", "6c", 0.1792, 0.5009, 0.2565]], "relaxed_in": "r²SCAN", "starting_structure": "a measured one from the Crystallography Open Database"}, "ground_state": {"method": "r²SCAN", "program": "dft", "energy_above_hull_meV_per_atom": 0, "magnetic_order": "none"}, "notes_on_the_results": {"notes": ["A separate calculation of its harmonic spectrum, by frozen waves, found no imaginary mode at its own wavevectors."]}, "run_times": {"this_property": ["r²SCAN relaxation in a fixed cell, 7 runs (56 atoms, 80 k-points): from 37 s (1 step) to 73 s (5 steps) on 16 vCPUs (AMD EPYC), summing to 6.1 min.", "r²SCAN DFPT Γ-point phonons with their ground state, 3 runs (56 atoms, 3×3×3 k-mesh): 4.4 to 4.6 min each on 16 vCPUs (AMD EPYC), summing to 14 min.", "Together these used 5.2 vCPU-hours."]}}